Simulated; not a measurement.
{"formula": "HfCuGe2", "space_group": "P4/nmm", "property": "phonon spectrum", "method": {"name": "harmonic phonons by finite displacements in r²SCAN", "program": "The DFT code for the forces and phonopy 4.13 for the interpolation, with our own scripts for the force constants and sums", "known_error": "In our tests on crystals that r²SCAN makes metals without moments, the entropy at 298 K was typically 2% from the measured one and at worst 13% too low (13 crystals), the highest optical frequency at Γ, without any longitudinal shift, typically 4% and at worst 14% (14), and the zone's boundary wasn't tested."}, "notes": ["The force constants are from frozen waves at 7 distinct wavevectors, on a superlattice that is at least 10 Å across.", "The electrons are smeared by 0.15 eV, which weakens any anomaly that comes from the Fermi surface.", "The sums over the modes are given whether or not the crystal survives to each temperature, and leave out anharmonicity, thermal expansion and the electrons' part.", "The k-points can move a metal's low modes far: in our tests a denser mesh raised one by half in one metal, and made a large imaginary one real in another.", "An instability that the Fermi surface causes between the calculated wavevectors could be missed, as could a weak one to a uniform strain.", "The Debye temperature is that of a Debye spectrum with the same mean frequency, and can lie far from the usual one, which rests on the sound waves.", "The dispersion's lines are in the reciprocal axes of the conventional cell, and run from Γ up to the wave that doubles the primitive cell. A point with * is interpolated, which is least sure for the lowest branches, and can make a real mode imaginary.", "The values leave out spin–orbit coupling."], "values": {"has_imaginary_modes": false, "highest_frequency_cm-1": 253, "optical_frequencies_at_gamma_cm-1": [86, 86, 98, 98, 117, 131, 132, 132, 156, 160, 160, 165, 170, 173, 173, 183, 218, 228, 228, 239, 239], "frequencies_at_zone_boundary_cm-1": {"Z": [52, 52, 54, 54, 73, 76, 106, 106, 132, 132, 136, 158, 162, 162, 163, 168, 174, 174, 195, 214, 226, 226, 240, 240], "X": [85, 85, 111, 111, 117, 117, 128, 128, 133, 133, 149, 149, 171, 171, 179, 179, 192, 192, 204, 204, 222, 222, 238, 238], "R": [88, 88, 101, 101, 118, 118, 130, 130, 134, 134, 147, 147, 170, 170, 178, 178, 194, 194, 203, 203, 222, 222, 238, 238], "M": [96, 96, 98, 98, 108, 108, 108, 108, 118, 118, 121, 121, 142, 142, 168, 168, 212, 212, 219, 219, 223, 223, 253, 253], "A": [98, 98, 98, 98, 102, 102, 112, 112, 120, 120, 124, 124, 142, 142, 162, 162, 202, 202, 223, 223, 223, 223, 253, 253]}, "dispersion_cm-1": {"(ζ, 0, 0)": {"ζ = 0": [0, 0, 0, 86, 86, 98, 98, 117, 131, 132, 132, 156, 160, 160, 165, 170, 173, 173, 183, 218, 228, 228, 239, 239], "ζ = 1/8*": [33, 37, 51, 85, 92, 102, 106, 120, 126, 134, 135, 155, 157, 159, 164, 175, 175, 176, 186, 218, 226, 229, 237, 239], "ζ = 1/4*": [63, 70, 83, 89, 101, 106, 121, 127, 133, 141, 142, 148, 152, 156, 167, 179, 180, 186, 194, 216, 222, 233, 233, 238], "ζ = 3/8*": [81, 89, 90, 97, 117, 120, 126, 130, 131, 136, 147, 152, 157, 167, 176, 178, 182, 196, 199, 211, 220, 227, 236, 238], "ζ = 1/2": [85, 85, 111, 111, 117, 117, 128, 128, 133, 133, 149, 149, 171, 171, 179, 179, 192, 192, 204, 204, 222, 222, 238, 238]}, "(ζ, ζ, 0)": {"ζ = 0": [0, 0, 0, 86, 86, 98, 98, 117, 131, 132, 132, 156, 160, 160, 165, 170, 173, 173, 183, 218, 228, 228, 239, 239], "ζ = 1/8*": [39, 46, 75, 89, 90, 100, 106, 124, 128, 135, 140, 154, 155, 157, 165, 175, 178, 180, 189, 218, 223, 232, 235, 239], "ζ = 1/4*": [70, 83, 94, 95, 97, 103, 119, 122, 131, 132, 138, 147, 148, 168, 172, 180, 181, 196, 200, 217, 221, 228, 241, 241], "ζ = 3/8*": [89, 97, 97, 101, 105, 111, 112, 119, 119, 126, 128, 133, 142, 143, 169, 175, 204, 209, 213, 221, 222, 224, 249, 249], "ζ = 1/2": [96, 96, 98, 98, 108, 108, 108, 108, 118, 118, 121, 121, 142, 142, 168, 168, 212, 212, 219, 219, 223, 223, 253, 253]}, "(0, 0, ζ)": {"ζ = 0": [0, 0, 0, 86, 86, 98, 98, 117, 131, 132, 132, 156, 160, 160, 165, 170, 173, 173, 183, 218, 228, 228, 239, 239], "ζ = 1/8*": [14, 14, 20, 82, 82, 100, 100, 112, 132, 132, 132, 156, 160, 160, 165, 170, 173, 173, 185, 218, 227, 227, 239, 239], "ζ = 1/4*": [28, 28, 39, 74, 74, 103, 104, 104, 132, 132, 134, 156, 161, 161, 164, 169, 174, 174, 189, 216, 227, 227, 239, 239], "ζ = 3/8*": [41, 41, 57, 65, 65, 90, 106, 106, 132, 132, 135, 157, 162, 162, 163, 168, 174, 174, 193, 215, 226, 226, 239, 239], "ζ = 1/2": [52, 52, 54, 54, 73, 76, 106, 106, 132, 132, 136, 158, 162, 162, 163, 168, 174, 174, 195, 214, 226, 226, 240, 240]}}, "density_of_states": {"bin_width_cm-1": 20, "percent_of_modes": [0, 0, 1, 4, 9, 13, 16, 12, 12, 7, 8, 13, 4]}, "mean_frequency_cm-1": 155, "mean_frequency_by_element_cm-1": {"Hf": 119, "Cu": 158, "Ge": 172}, "debye_temperature_of_the_mean_frequency_K": 298, "widest_gap_cm-1": 0, "zero_point_energy_meV_per_atom": 28.9, "vibrational_free_energy_meV_per_atom": {"50 K": 28, "100 K": 25, "200 K": 5, "298 K": -25, "600 K": -162, "1000 K": -403}, "vibrational_entropy_J_per_K_mol_atoms": {"50 K": 3.0, "100 K": 11.3, "200 K": 25.1, "298 K": 34.3, "600 K": 51.3, "1000 K": 63.9}, "isochoric_heat_capacity_J_per_K_mol_atoms": {"50 K": 7.3, "100 K": 16.6, "200 K": 22.3, "298 K": 23.7, "600 K": 24.6, "1000 K": 24.8}, "isochoric_specific_heat_at_298_K_J_per_g_K": 0.245, "mean_on_site_force_constant_N_per_m": {"Hf": 162, "Cu": 103, "Ge": 138}, "rms_displacement_along_one_axis_at_298_K_Å": {"Hf": 0.064, "Cu": 0.083, "Ge": 0.074}, "rms_displacement_along_one_axis_at_0_K_Å": {"Hf": 0.03, "Cu": 0.043, "Ge": 0.039}, "rms_displacement_by_axis_at_298_K_Å": {"Hf": {"c": 0.064, "perpendicular to c": 0.064}, "Cu": {"c": 0.085, "perpendicular to c": 0.081}, "Ge": {"c": 0.081, "perpendicular to c": 0.07}}}, "structure": {"origin_choice": 2, "cell": {"a": 3.766, "c": 9.101}, "sites": [["Hf", "2c", 0.25, 0.25, 0.2627], ["Cu", "2a", 0.75, 0.25, 0], ["Ge", "2b", 0.75, 0.25, 0.5], ["Ge", "2c", 0.25, 0.25, 0.8258]], "relaxed_in": "r²SCAN", "starting_structure": "a calculated one from the Materials Project"}, "ground_state": {"method": "r²SCAN", "program": "dft", "energy_above_hull_meV_per_atom": 0, "magnetic_order": "none"}, "notes_on_the_results": {"notes": ["The zone's boundary is listed only where a wave doubles the cell. The softest mode there has 50% of its kinetic energy on Hf and 48% on Ge, and moves the atoms mostly perpendicular to c. Ge moves furthest.", "The spectrum has no gap wider than 6 cm⁻¹."]}, "run_times": {"this_property": ["r²SCAN single point (8 atoms, 1,024 k-points): 25 s on 4 vCPUs (AMD EPYC).", "r²SCAN single point, 30 runs: from 35 s (8 atoms, 1,024 k-points) to 4.3 min (32 atoms, 256 k-points) on 16 vCPUs (AMD EPYC), summing to 52 min.", "phonopy, phonon spectrum and thermal properties from given force constants (8 atoms): 1 s on 4 vCPUs (AMD EPYC).", "phonopy, phonon density of states from given force constants (8 atoms): 2 s on 4 vCPUs (AMD EPYC).", "phonopy, phonon dispersion from given force constants (8 atoms): 2 s on 4 vCPUs (AMD EPYC).", "Together these used 14 vCPU-hours."]}}